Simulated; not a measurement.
{"formula": "SrAg2SnS4", "space_group": "I222", "property": "electronic permittivity and Born charges", "method": {"name": "HSE06 perturbation theory, with the ions held, on the structure from r²SCAN", "program": "dft", "known_error": "In our tests of HSE06 on 19 crystals without moments, the electronic permittivity was typically 2% from the measured one, and at worst 35% too low."}, "notes": ["The indices and the reflectance, at normal incidence, hold well below the gap and above the vibrations, and the polarisability is by Clausius and Mossotti's relation. A single permittivity is a mean over directions, and the single index and the reflectance follow from the mean electronic permittivity. The principal indices are listed lowest first, and the birefringence is their spread.", "Tensors have x along a and y in the plane of a and b, and a Born tensor is that of the atom at its site's listed position, with a row for each direction of the field.", "The structure's stability wasn't tested in HSE06.", "The values leave out spin–orbit coupling.", "The remaining notes are on the crystal's structure and ground state.", "r²SCAN puts Cu's and Ag's filled d levels too high, so such a compound's gap is typically 0.6 to 1.1 eV too narrow, and can close."], "caution": "Some of these results are doubtful; see the notes after them.", "values": {"electronic_permittivity": 5.8, "refractive_index": 2.41, "principal_refractive_indices": [2.267, 2.438, 2.511], "birefringence": 0.244, "reflectance_below_the_gap": 0.171, "electronic_polarisability_Å3_per_formula_unit": 28.2, "electronic_permittivity_tensor": [[6.31, 0, 0], [0, 5.94, 0], [0, 0, 5.14]], "born_charges_e": [{"site": "Ag", "mean": 1.07, "tensor": [[1.31, -0.06, 0], [-0.25, 1.32, 0], [0, 0, 0.57]]}, {"site": "Sr", "mean": 2.74, "tensor": [[2.42, 0, 0], [0, 2.81, 0], [0, 0, 2.99]]}, {"site": "Sn", "mean": 3.1, "tensor": [[3.31, 0, 0], [0, 2.73, 0], [0, 0, 3.26]]}, {"site": "S", "mean": -1.99, "tensor": [[-2.09, 0.48, 0.07], [0.31, -2.04, -0.28], [-0.02, -0.26, -1.85]]}]}, "structure": {"cell": {"a": 6.9, "b": 7.125, "c": 7.824}, "sites": [["Ag", "4i", 0, 0, 0.3083], ["Sr", "2b", 0.5, 0, 0], ["Sn", "2d", 0, 0.5, 0], ["S", "8k", 0.202, 0.306, 0.8227]], "relaxed_in": "r²SCAN", "starting_structure": "a calculated one, made by putting other elements into a structure from the Materials Project or the Crystallography Open Database and relaxing it with the learned potential PET-OMat"}, "ground_state": {"method": "r²SCAN", "program": "dft", "energy_above_hull_meV_per_atom": 0, "magnetic_order": "none"}, "notes_on_the_results": {"notes": ["Where the gap without exact exchange is narrow or closed, as it is here, HSE06's electronic permittivity can be far off."]}, "run_times": {"this_property": ["HSE06 single point (8 atoms, 45 k-points): 15 s on 16 vCPUs (AMD EPYC).", "HSE06 DFPT permittivity and Born charges with their ground state (8 atoms, 45 k-points, further k-points of its own for the field's response): 1.7 min on 16 vCPUs (AMD EPYC).", "Together these used 31 vCPU-minutes."]}}